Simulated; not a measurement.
{"formula": "GdMgAu", "space_group": "P-62m", "property": "magnetic moments under pressure", "method": {"name": "r²SCAN, from cells of slightly less and more volume with the shape and atoms relaxed, at 0 K", "program": "dft", "known_error": "In our tests of r²SCAN on three strongly magnetic metals, the net moment's fall with pressure was within 12% of the measured one in two of them, but three times too small in YFe₂, and in 29 crystals whose d ln m/d ln V was 1 or more, another meta-GGA found no magnetic order in half, and typically differed by a factor of two in the rest."}, "notes": ["The values leave out spin–orbit coupling.", "The remaining notes are on the crystal's structure and ground state.", "r²SCAN can choose the wrong magnetic order in a metal."], "caution": "The crystal's structure or ground state is in some doubt; see the notes after the results.", "values": {"log_moment_slope_with_log_volume": 0.05, "hydrostatic_bulk_modulus_GPa": 73.3}, "structure": {"cell": {"a": 7.561, "c": 4.193}, "sites": [["Gd", "3f", 0.413, 0, 0], ["Mg", "3g", 0.7575, 0, 0.5], ["Au", "1a", 0, 0, 0], ["Au", "2d", "1/3", "2/3", 0.5]], "relaxed_in": "r²SCAN", "starting_structure": "a measured one from the Crystallography Open Database"}, "ground_state": {"method": "r²SCAN", "program": "dft", "energy_above_hull_meV_per_atom": 0, "magnetic_order": "antiferromagnetic", "kind_of_order_is_decided_in_this_method": false}, "notes_on_the_results": {"notes": ["With 2% less and more volume (steps of 0.02 in ln V), and the shape and atoms relaxed, in the same magnetic order, the pressure changes by +1.53 and −1.40 GPa, which is a bulk modulus of 73.3 GPa. Each 1% of volume changes a by 0.36% and c by 0.28%.", "The integral of the spin density's size, which is 2.56 μB per atom, changes by −0.10% when squeezed and by +0.10% when stretched, so d ln m/d ln V is 0.05.", "The remaining notes are on the crystal's structure and ground state.", "The magnetic order is undecided, since the lowest states are too close to rank with confidence.", "A non-collinear magnetic order, of which none was calculated, is likely to be lower.", "In its magnetic order, a distortion strains the crystal by up to 0.3% and shifts atoms by up to 0.02 Å, which is averaged out in the structure that is given."]}, "run_times": {"this_property": ["r²SCAN relaxation in a fixed cell, 7 runs (18 atoms, 240 k-points, spin-polarised): from 2.8 min (1 step) to 6.3 min (3 steps) on 16 vCPUs (AMD EPYC), summing to 31 min."]}}